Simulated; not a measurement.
{"material": "amorphous SiO₂/largely crystalline HfO₂ with an oxide layer of 75% Y and 25% Sr", "family": "dipole layers between amorphous silica and largely crystalline hafnia", "design": {"dopant": "Sr", "codopant": "Y", "share": 75}, "added_cations_1e14_per_cm2": {"Sr": 1.81, "Y": 5.44}, "method": "Learned potentials made this structure. NEP89 quenched the two films, and PET-MAD relaxed them, and then, with every mass set to 25 u, melted the middle of the stack at 5000 K, held it at 3200 K for 4.5 ps, cooled it to 1400 K in 9 ps and then to 100 K, and relaxed it. r²SCAN at 500 eV (PAW, Γ point, dipole correction) then relaxed it for up to 12 steps, towards 0.12 eV/Å. Atoms tagged 0 stayed where the potentials put them, and those tagged 2 moved as one body. The undoped stacks' and crystalline oxides' values were calculated beforehand in the DFT code, with the same PAW files. A threshold shift is the vacuum step of a blank, which is the same stack with a layer of HfO₂, less this stack's.", "check_against_measurements": "This method missed its check: for six elements, differences between mean shifts were 0.32 V off, where 0.25 was allowed and predicting no change gives 0.44. That supports a large change's direction, and not its size. The other quantities are unchecked. Measured with Sr alone, in other stacks: the most negative of five caps of unknown dose (Kirsch et al., Applied Physics Letters, 2008), whose shifts were 0.25 to 0.6 V in size (Sivasubramani et al., VLSI Symposium 2007). Measured with Y alone, in other stacks: −0.14 V for 0.1 nm of its oxide, and −0.22 V for 0.7 nm (Zheng et al., IEEE Transactions on Electron Devices, 2022).", "limits": "There is no silicon channel, gate metal or fixed charge, and the layer was put at the interface by hand. The potentials have no explicit long-range electrostatics. PET-MAD's energies favour large dipoles more than r²SCAN's do, so it probably exaggerates differences between layers. The slab's free faces can set its gap. The melt's height is fixed by an assumed volume for each oxide, which the added thickness mostly repeats.", "note": "This is one small glass. Its step scatters from glass to glass by 0.6 to 1.2 V, depending on the layer, so only the mean of many is a prediction. A state's shares are as the DFT code divides it among the atoms, and another division would give other shares.", "zero_of_the_shifts": "The blank only adds HfO₂ to HfO₂, which should shift nothing, yet its vacuum step lies 0.26 ± 0.05 V from that of the stack with no layer, for an unknown cause. So the zero of these shifts is unsure by about that much, and those from the blank were mostly more negative than the measured ones.", "threshold_shift_of_all_cells_V": {"mean": -0.587, "standard_error": 0.08, "cells": 128, "mean_from_the_stack_with_no_layer": -0.322}, "r2SCAN": {"vacuum_step_hafnia_less_silica_eV": -1.446, "slab_gap_eV": 4.093, "highest_filled_state_shares": {"O": 0.93, "Si": 0.0, "Hf": 0.01, "Sr": 0.01, "Y": 0.04}, "lowest_empty_state_shares": {"O": 0.39, "Si": 0.0, "Hf": 0.6, "Sr": 0.0, "Y": 0.01}, "threshold_shift_V": -0.25, "largest_force_left_eV_per_angstrom": 0.099, "dopants": {"Sr": {"effective_coordination_number": 5.88, "oxygen_bond_angstrom": 2.561, "share_of_its_oxygens_on_Si": 0.25, "share_of_its_oxygens_on_Hf": 0.75}, "Y": {"effective_coordination_number": 5.41, "oxygen_bond_angstrom": 2.278, "share_of_its_oxygens_on_Si": 0.27, "share_of_its_oxygens_on_Hf": 0.73}}, "Si_O_Si_bridges": 45, "oxygens_on_one_Si": 7, "O_O_bonds": 0}, "structure_from_the_learned_potentials": {"cell_angstrom": [10.5, 10.5, 29.0], "elements": "O O O O O Si Si O O O O O O O Si O O Si O O O Si Si Si Si O O Si O O O Si O Si O O O O O O O Si O O O Si O Si O O Si Si O O Si O Si O O Si Si O O O Si O Si O O Si O Si O O O O Hf Hf O Hf Hf O O O O O O O O Hf O O Hf Hf O Hf O Hf Hf O O O Hf O Hf Hf O Hf O Hf O O O O Hf O Hf Hf O Hf O Hf O Hf O O O O O O O O O O O O O O O Hf Hf Hf O O Sr O Y O Y O O Y Sr O O O O O Y Y O O Y", "tags": "0001000011000001111000010111010011111001001001101011111011010011100111102112122122111112222121222111112112221121221212221112111222121122212121121111111111111111111", "positions_angstrom": [[8.595, 2.858, 5.095], [7.49, 2.323, 7.405], [4.572, 2.184, 7.69], [4.332, 5.346, 12.347], [8.938, 7.068, 8.347], [7.246, 3.088, 5.996], [4.482, 1.883, 6.1], [7.182, 4.684, 6.279], [7.094, 3.892, 11.819], [5.04, 0.041, 8.926], [0.291, 10.341, 7.76], [3.583, 8.041, 5.643], [9.866, 8.601, 6.054], [5.073, 6.066, 6.207], [10.054, 2.414, 5.697], [9.73, 3.973, 11.67], [1.69, 5.672, 11.985], [4.921, 1.625, 9.16], [3.69, 2.097, 10.115], [5.875, 2.416, 5.416], [7.478, 7.368, 6.245], [3.532, 6.531, 6.247], [8.811, 2.454, 8.327], [5.972, 8.605, 10.942], [6.568, 6.095, 6.782], [8.56, 3.67, 9.349], [2.799, 10.161, 10.239], [3.422, 1.962, 11.717], [2.935, 6.519, 7.768], [3.281, 4.88, 9.93], [10.207, 0.818, 5.359], [3.209, 9.513, 6.231], [2.635, 3.366, 12.097], [9.93, 8.959, 11.686], [0.744, 9.641, 12.358], [2.472, 0.823, 12.304], [9.031, 1.15, 9.24], [2.65, 5.409, 5.434], [6.499, 6.269, 8.403], [6.256, 1.908, 10.084], [4.184, 0.282, 5.855], [2.167, 3.931, 5.975], [1.029, 5.959, 9.481], [8.343, 9.506, 7.872], [10.048, 2.59, 7.307], [7.703, 6.802, 9.374], [4.932, 1.862, 12.385], [9.527, 10.202, 8.769], [8.03, 5.832, 10.61], [0.786, 3.398, 5.271], [3.09, 4.851, 11.546], [2.28, 9.563, 11.676], [9.854, 9.434, 10.143], [4.668, 8.294, 10.008], [1.045, 6.782, 10.901], [2.064, 4.099, 7.609], [3.859, 9.488, 9.247], [2.002, 8.037, 10.871], [1.741, 9.798, 5.635], [8.361, 4.212, 10.88], [8.673, 8.107, 7.077], [3.147, 9.31, 7.833], [10.144, 7.316, 11.588], [5.933, 10.147, 11.499], [8.083, 0.152, 13.547], [3.262, 2.797, 5.57], [2.335, 5.307, 8.68], [7.268, 8.201, 10.074], [7.623, 1.311, 12.481], [6.258, 1.289, 11.602], [8.688, 9.387, 12.644], [0.245, 10.005, 6.169], [4.011, 2.741, 23.838], [5.221, 1.338, 18.002], [4.782, 7.309, 14.867], [1.57, 2.74, 23.899], [9.242, 1.263, 19.79], [2.719, 4.49, 23.473], [9.219, 7.989, 21.884], [2.554, 3.294, 16.583], [0.13, 6.239, 22.374], [9.26, 9.745, 23.835], [5.132, 6.339, 20.232], [2.533, 5.769, 19.662], [6.001, 7.752, 12.328], [6.793, 6.715, 17.332], [1.108, 8.075, 18.732], [9.259, 2.744, 23.837], [6.818, 2.742, 23.892], [2.718, 0.99, 23.472], [6.499, 0.992, 22.073], [5.055, 2.78, 20.255], [7.965, 4.491, 23.466], [4.225, 4.594, 19.705], [1.569, 9.738, 23.897], [0.132, 2.741, 22.368], [9.222, 0.998, 21.881], [4.962, 8.923, 13.848], [4.459, 0.826, 19.74], [9.488, 0.71, 17.882], [5.302, 4.471, 17.953], [0.589, 4.475, 17.461], [2.718, 7.988, 23.474], [3.133, 5.269, 16.28], [8.199, 5.603, 16.162], [5.38, 6.242, 22.364], [6.494, 4.492, 22.075], [7.966, 7.991, 23.466], [8.378, 8.43, 18.693], [5.49, 0.808, 16.058], [3.971, 0.992, 21.887], [7.553, 2.098, 19.536], [6.818, 6.242, 23.89], [4.012, 9.744, 23.844], [9.918, 7.967, 19.778], [3.97, 7.996, 21.887], [6.321, 8.345, 18.414], [7.968, 0.992, 23.464], [1.247, 0.991, 22.083], [0.134, 9.739, 22.368], [10.416, 6.076, 20.209], [0.993, 4.45, 19.354], [1.321, 1.711, 17.035], [5.381, 2.741, 22.365], [0.067, 2.718, 20.125], [8.326, 4.084, 17.496], [2.728, 3.4, 18.764], [1.245, 4.492, 22.087], [1.571, 6.239, 23.905], [4.014, 6.242, 23.841], [10.357, 9.93, 20.223], [6.819, 9.742, 23.892], [2.93, 10.202, 19.342], [5.48, 9.618, 20.073], [9.216, 4.498, 21.882], [3.967, 4.496, 21.884], [9.26, 6.241, 23.846], [4.032, 2.243, 15.829], [1.247, 7.986, 22.085], [6.68, 2.968, 17.993], [5.38, 9.743, 22.369], [4.963, 6.128, 16.446], [9.281, 7.259, 16.062], [6.496, 7.993, 22.075], [1.834, 0.431, 14.673], [9.154, 0.571, 14.695], [3.262, 7.86, 19.727], [4.13, 10.08, 15.238], [0.414, 4.222, 13.331], [0.644, 9.394, 16.287], [6.707, 10.149, 14.33], [9.825, 2.686, 16.306], [1.201, 6.95, 16.554], [7.101, 2.049, 16.283], [9.394, 4.498, 14.912], [3.332, 9.022, 12.793], [6.502, 5.324, 15.12], [1.235, 3.034, 14.927], [8.923, 9.439, 16.391], [1.14, 10.37, 18.127], [4.42, 7.634, 17.845], [6.559, 9.671, 17.04], [6.288, 5.569, 12.9]]}, "structure_after_r2SCAN": {"cell_angstrom": [10.5, 10.5, 29.0], "elements": "O O O O O Si Si O O O O O O O Si O O Si O O O Si Si Si Si O O Si O O O Si O Si O O O O O O O Si O O O Si O Si O O Si Si O O Si O Si O O Si Si O O O Si O Si O O Si O Si O O O O Hf Hf O Hf Hf O O O O O O O O Hf O O Hf Hf O Hf O Hf Hf O O O Hf O Hf Hf O Hf O Hf O O O O Hf O Hf Hf O Hf O Hf O Hf O O O O O O O O O O O O O O O Hf Hf Hf O O Sr O Y O Y O O Y Sr O O O O O Y Y O O Y", "tags": "0001000011000001111000010111010011111001001001101011111011010011100111102112122122111112222121222111112112221121221212221112111222121122212121121111111111111111111", "positions_angstrom": [[8.595, 2.858, 5.095], [7.49, 2.323, 7.405], [4.572, 2.184, 7.69], [4.383, 5.244, 12.308], [8.938, 7.068, 8.347], [7.246, 3.088, 5.996], [4.482, 1.883, 6.1], [7.182, 4.684, 6.279], [7.146, 3.785, 11.763], [5.095, -0.008, 8.862], [0.291, 10.341, 7.76], [3.583, 8.041, 5.643], [9.866, 8.601, 6.054], [5.073, 6.066, 6.207], [10.054, 2.414, 5.697], [9.784, 3.98, 11.571], [1.726, 5.544, 11.982], [4.977, 1.572, 9.125], [3.748, 1.992, 10.1], [5.875, 2.416, 5.416], [7.478, 7.368, 6.245], [3.532, 6.531, 6.247], [8.811, 2.454, 8.327], [6.027, 8.571, 10.883], [6.568, 6.095, 6.782], [8.566, 3.705, 9.294], [2.87, 10.038, 10.241], [3.511, 1.86, 11.698], [2.935, 6.519, 7.768], [3.299, 4.835, 9.899], [10.207, 0.818, 5.359], [3.209, 9.513, 6.231], [2.701, 3.261, 12.046], [9.992, 8.876, 11.629], [0.806, 9.553, 12.305], [2.574, 0.712, 12.28], [9.031, 1.151, 9.248], [2.65, 5.409, 5.434], [6.499, 6.269, 8.403], [6.315, 1.848, 10.045], [4.184, 0.282, 5.855], [2.167, 3.931, 5.975], [1.03, 5.913, 9.481], [8.343, 9.506, 7.872], [10.048, 2.59, 7.307], [7.713, 6.785, 9.366], [5.017, 1.803, 12.367], [9.527, 10.202, 8.769], [8.0, 5.811, 10.612], [0.786, 3.398, 5.271], [3.141, 4.761, 11.511], [2.357, 9.442, 11.672], [9.902, 9.399, 10.107], [4.741, 8.229, 9.938], [1.089, 6.682, 10.921], [2.064, 4.099, 7.609], [3.926, 9.433, 9.211], [2.098, 7.899, 10.918], [1.741, 9.798, 5.635], [8.388, 4.195, 10.835], [8.673, 8.107, 7.077], [3.147, 9.31, 7.833], [10.189, 7.241, 11.548], [5.966, 10.103, 11.435], [8.153, 0.002, 13.475], [3.262, 2.797, 5.57], [2.335, 5.307, 8.68], [7.336, 8.21, 10.033], [7.704, 1.198, 12.447], [6.332, 1.233, 11.567], [8.73, 9.247, 12.57], [0.245, 10.005, 6.169], [4.38, 2.343, 23.62], [5.503, 0.98, 17.847], [5.084, 6.948, 14.68], [1.938, 2.342, 23.68], [9.59, 0.87, 19.593], [3.087, 4.091, 23.255], [9.588, 7.591, 21.666], [2.773, 2.967, 16.403], [0.499, 5.841, 22.156], [9.628, 9.346, 23.616], [5.473, 5.949, 20.01], [2.847, 5.394, 19.502], [6.055, 7.667, 12.228], [7.081, 6.322, 17.185], [1.415, 7.673, 18.486], [9.628, 2.346, 23.619], [7.186, 2.343, 23.673], [3.086, 0.591, 23.254], [6.867, 0.594, 21.855], [5.41, 2.408, 20.026], [8.333, 4.093, 23.247], [4.526, 4.219, 19.508], [1.938, 9.34, 23.679], [0.501, 2.343, 22.15], [9.59, 0.6, 21.662], [5.052, 8.666, 13.824], [4.753, 0.427, 19.56], [9.784, 0.291, 17.694], [5.585, 4.102, 17.75], [0.893, 4.137, 17.274], [3.087, 7.59, 23.256], [3.412, 4.925, 16.089], [8.455, 5.216, 16.019], [5.749, 5.844, 22.146], [6.863, 4.094, 21.856], [8.334, 7.592, 23.248], [8.694, 8.042, 18.488], [5.722, 0.522, 15.915], [4.34, 0.594, 21.668], [7.893, 1.675, 19.387], [7.187, 5.844, 23.672], [4.38, 9.346, 23.626], [10.24, 7.572, 19.556], [4.338, 7.597, 21.669], [6.622, 7.967, 18.228], [8.336, 0.594, 23.246], [1.615, 0.592, 21.864], [0.502, 9.341, 22.149], [10.747, 5.695, 20.009], [1.298, 4.079, 19.155], [1.592, 1.337, 16.869], [5.749, 2.343, 22.147], [0.415, 2.322, 19.912], [8.608, 3.716, 17.381], [3.022, 3.037, 18.57], [1.613, 4.094, 21.869], [1.94, 5.841, 23.687], [4.383, 5.844, 23.623], [10.706, 9.524, 20.008], [7.188, 9.344, 23.674], [3.228, 9.808, 19.162], [5.804, 9.24, 19.867], [9.585, 4.099, 21.664], [4.336, 4.097, 21.666], [9.628, 5.842, 23.627], [4.261, 1.911, 15.646], [1.615, 7.588, 21.867], [6.97, 2.604, 17.91], [5.749, 9.344, 22.15], [5.243, 5.75, 16.294], [9.523, 6.876, 15.844], [6.865, 7.594, 21.857], [2.095, 0.142, 14.603], [9.258, 0.345, 14.612], [3.562, 7.471, 19.524], [4.306, 9.692, 15.341], [0.571, 3.858, 13.19], [0.882, 9.024, 16.067], [6.754, 9.978, 14.196], [10.016, 2.27, 16.134], [1.461, 6.608, 16.26], [7.359, 1.73, 16.173], [9.607, 4.077, 14.781], [3.364, 8.91, 12.855], [6.754, 4.971, 14.981], [1.451, 2.694, 14.784], [9.174, 9.066, 16.226], [1.447, 9.969, 17.912], [4.716, 7.277, 17.65], [6.868, 9.293, 16.856], [6.354, 5.478, 12.846]]}, "run_times": ["melt and quench of 2 cells with the learned potential PET-MAD, 64 runs (163 atoms): 2,223 to 6,086 s each on 4 vCPUs (AMD EPYC, Intel Xeon).", "r²SCAN relaxation, 128 runs (163 atoms): 107 to 1,267 s each on 16 vCPUs (AMD EPYC, Intel Xeon).", "HSE06 single point, 4 runs (163 atoms): 440 to 743 s each on 16 vCPUs (AMD EPYC)."]}